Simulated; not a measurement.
{"formula": "KFe(CO3)2", "space_group": "R-3", "property": "magnetic ordering temperature, exchange couplings and magnons", "method": {"name": "r²SCAN+U (U = 2.5 eV on Fe) fit to collinear orders' energies, with a classical Monte Carlo", "program": "The DFT code and UppASD 6.0.2", "known_error": "On oxides and fluorides with a U it was mostly too low, and came within a quarter of the measured ordering temperature for 7 of 9 in our first test but only 1 of 11 in a second, where it gave 0.1 to 2 times the measured one, and it was far too high for a ferromagnetic iodide."}, "notes": ["These values belong to the calculated collinear order, which may well not be the real one, and another order would have others.", "The couplings are from the energies of collinear orders, with the relaxed crystal held. 14 runs were made, in cells of up to 40 atoms. The k-meshes have 24 to 49 points.", "The model leaves out anisotropy, which can hold a collinear order against a small gain.", "The Curie–Weiss temperature is much rougher than an ordering temperature, and can have the wrong sign where couplings compete.", "A coupling's neighbours are the number of such pairs that an atom of its first site has, on average.", "With the same couplings, quantum spins S would have mean-field and Curie–Weiss temperatures (S + 1)/S times as large as these classical ones.", "With a U the couplings and magnons may still be too strong. Classical spins order too low, which can hide that in the temperature.", "The remaining notes are on the crystal's structure and ground state.", "A non-collinear magnetic order, of which none was calculated, may be lower.", "In our tests on oxides, the gap in r²SCAN with a U missed measured ones by 0.5 eV on average, and was about as often too wide as too narrow.", "r²SCAN+U can choose the wrong magnetic order, or give one to a crystal that really has none."], "caution": "Some of these results are doubtful; see the notes after them.", "values": {"neel_temperature_K": null, "mean_field_temperature_K": null, "curie_weiss_temperature_K": -90, "model_keeps_the_order": false, "magnon_bandwidth_meV": null, "mean_spins_with_what_they_induce_μB": {"Fe": 5.0}, "chief_couplings": [{"pair": "Fe–Fe", "distance_Å": 4.84, "neighbours": 6, "spins": "67% opposed", "J_meV": -3.87}, {"pair": "Fe–Fe", "distance_Å": 8.21, "neighbours": 6, "spins": "opposed", "J_meV": 0.0}, {"pair": "Fe–Fe", "distance_Å": 8.39, "neighbours": 6, "spins": "67% opposed", "J_meV": -0.02}]}, "structure": {"cell": {"a": 4.845, "c": 18.02}, "sites": [["K", "3a", 0, 0, 0], ["Fe", "3b", 0, 0, 0.5], ["C", "6c", 0, 0, 0.2294], ["O", "18f", 0.0455, 0.4331, 0.8979]], "relaxed_in": "r²SCAN+U (U = 2.5 eV on Fe)", "starting_structure": "a calculated one from the Alexandria database"}, "ground_state": {"method": "r²SCAN+U", "program": "dft", "energy_above_hull_meV_per_atom": 0, "magnetic_order": "antiferromagnetic"}, "notes_on_the_results": {"notes": ["They are fitted to E = −Σ J e·e over pairs of unit vectors, so a positive J favours parallel spins. There are 4 couplings, out to 8.4 Å, which take in those of longer bonds. Of the couplings, 1 is too small to tell from none, and taken as none. The fit misses the energies by 0.01 meV per spin, where those energies span 16 meV per spin.", "All of one atom's couplings add up to: Fe +7.79 meV. In such a sum each counts as positive where it favours this order. In the model, parallel spins lie 16 meV per spin above this order, with the structure held.", "Cooled in UppASD, the model ends in a spiral or canted state, 1.8 meV per spin below this order. That gain is 32.1% of the cooled state's energy. In that state the Fe–Fe pairs at 4.84 Å that are parallel in this order have a mean cosine of −0.50, and the Fe–Fe pairs at 4.84 Å that are opposed in this order have a mean cosine of −0.50.", "In a classical Monte Carlo (UppASD) the cooled state orders at 13 K, against 44 K in mean field. Since that state isn't the collinear order that was calculated, neither of its temperatures is given as a value. In one direction its order has next to no stiffness, since its layers or chains are hardly coupled or since couplings cancel, and a lone layer or chain of such spins never quite orders. So the Monte Carlo's figure is only an estimate: the temperature at which the order spreads across the finite sample that was simulated, or across one of its layers. Whether and where the real crystal orders would depend on its anisotropy and on quantum fluctuations, which are left out."]}, "run_times": {"this_property": ["r²SCAN+U single point, 12 runs (spin-polarised): from 7 s (20 atoms, 40 k-points) to 29 s (40 atoms, 24 k-points) on 16 vCPUs, summing to 3.6 min.", "r²SCAN+U single point, 2 runs (20 atoms, 49 k-points, spin-polarised): 19 to 20 s each on 4 vCPUs (Intel Xeon).", "UppASD, classical Heisenberg Monte Carlo temperature scan with the model's ground state (2 spins and 18 couplings per cell, supercells of some thousands of spins): 83 s on 16 vCPUs (AMD EPYC).", "Together these used 82 vCPU-minutes."]}}